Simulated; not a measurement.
{"formula": "Y3GaO", "space_group": "Cmcm", "property": "orbital make-up of the electronic states", "method": {"name": "r²SCAN, with Löwdin's projections of the states", "program": "our DFT code", "known_error": "In our tests on 61 crystals, our DFT code and VASP agreed within 0.05 eV on a centre and 1 point on a share nine times in ten, but another choice of orbitals often changes a share by 10 to 60% of itself, and typically moves a centre by 0.1 eV, or by 0.3 for an early metal's d and 0.7 for a metal's p."}, "notes": ["Our DFT code projects the states on free atoms' orbitals, made orthogonal by Löwdin's method, and our own script averages over energy, so counts and shares are approximate.", "A shell's centre is the mean energy of the middle 80% of its filled states, over all its element's atoms, and its marks are the means around their 10% and 90% points. Its count includes its share of the bonds, so a formally empty shell has one too.", "What a shell has below the lowest energy that is counted, as in the 2s bands of N, O and F, is left out, so its count can be short.", "Energies are from the Fermi level, and states are counted down to −12 eV, or −17 for Ga 4s. A shell may have gaps between its marks, so its centre is a mean and needn't be a level. Weight in a distant band can pull a mark far out, and the centre too.", "Densities of states are of both spins, and are converged to about 5%, except beside narrow peaks and in dips. Those at the Fermi level are averaged over about 0.1 eV, so beside a steep edge they take in its tail.", "The rest of the states lies in shells that aren't named, such as most elements' outer s, or in no orbital, as between the atoms. Most metals' empty p shells aren't projected on, so their neighbours' counts and shares take in part of that weight.", "The d shell of Y is wide enough to take in part of the neighbours' states, so its weight in the filled states and at the Fermi level can be too high."], "caution": "The crystal's structure or ground state is in some doubt; see the notes after the results.", "structure": {"cell": {"a": 3.669, "b": 12.217, "c": 9.404}, "sites": [["Y", "4c", 0, 0.0533, 0.25], ["Y", "8f", 0, 0.3714, 0.0498], ["Ga", "4c", 0, 0.7472, 0.25], ["O", "4a", 0, 0, 0]], "relaxed_in": "r²SCAN", "starting_structure": "a calculated one from the Alexandria database"}, "values": {"filled_shells": {"Y 4d": {"electrons_per_atom": 1.9, "centre_eV": -1.94, "lower_mark_eV": -6.0, "upper_mark_eV": -0.2}, "Ga 4s": {"electrons_per_atom": 1.2, "centre_eV": -6.21, "lower_mark_eV": -7.1, "upper_mark_eV": -4.6}, "Ga 4p": {"electrons_per_atom": 2.5, "centre_eV": -1.64, "lower_mark_eV": -3.0, "upper_mark_eV": -0.6}, "O 2p": {"electrons_per_atom": 4.9, "centre_eV": -5.78, "lower_mark_eV": -6.2, "upper_mark_eV": -5.1}}, "states_at_the_fermi_level_per_eV_per_atom": 0.5, "mean_states_per_eV_per_atom_in_ranges_from_the_fermi_level": {"−1.5 to 0 eV": 0.64, "−0.3 to 0 eV": 0.55, "0 to 0.3 eV": 0.4, "0 to 1.5 eV": 0.57}, "shares_at_the_fermi_level_percent": {"Y 4d": 84, "Ga 4p": 9, "O 2p": 1, "Ga 4s": 1, "the rest": 6}, "states_at_the_fermi_level_per_eV_per_atom_of_its_element": {"Y 4d": 0.7, "Ga 4s": 0.014, "Ga 4p": 0.22, "O 2p": 0.03}}, "ground_state": {"method": "r²SCAN", "program": "our DFT code", "energy_above_hull_meV_per_atom": 36, "magnetic_order": "antiferromagnetic"}, "notes_on_the_results": {"notes": ["Within 1.5 eV of the Fermi level the density of states, per eV and atom and averaged over about 0.1 eV, is highest (1.02) at −0.65 eV. It stays above half of that from −1.73 to −0.48 eV. Within 1.5 eV of the Fermi level it is lowest (0.39) at +0.20 eV.", "The remaining notes are on the crystal's structure and ground state.", "Only some starts reach its moments, and DFT often gives such a metal moments that the real one lacks, so this one's may not be real."]}, "run_times": {"this_property": ["Our DFT code, r²SCAN single point with density of states (20 atoms, 120 k-points, 756-point k-mesh for the density of states, spin-polarised): 2.5 min on 16 vCPUs (AMD EPYC)."]}}